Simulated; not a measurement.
{"formula": "Sc2Ga2Al3", "space_group": "C2/m", "property": "relaxed structure and formation energy", "method": {"name": "r²SCAN", "program": "dft", "known_error": "On alloys and other crystals with few anions or none in our tests, it missed measured formation enthalpies by 0.05 eV per atom and volumes by 1.5% on average. Its competing phases and elements may have used any of our builds. Put on one zero, their energies agreed within 0.13 meV per atom in nine of ten, but about one magnetic run in fifty ended in another state."}, "notes": ["A learned potential took the relaxation's first steps, and DFT finished it. No distortion of lower symmetry was looked for, except any that an order of spins or orbitals brings, so the crystal may be unstable against one.", "The hull is built from a list of measured and predicted phases of these elements, in the same method. Most of those were relaxed by a learned potential and then loosely by DFT, which in a few left the potential's cell as it was.", "In our tests the cohesive energies of 22 transition metals missed by 0.4 eV per atom on average, and a compound carries its elements' errors in proportion.", "The states at the Fermi level are averaged over about 0.1 eV.", "A label such as Al1 counts that element's sites, in the structure's order.", "The formation energy is relative to hcp Sc (ferromagnetic in r²SCAN, unlike the real metal; the moments lower that metal by about 40 meV per Sc atom), α-Ga and fcc Al.", "Our list of phases has no other structure of this formula, so none was compared."], "structure": {"cell": {"a": 9.85, "b": 4.015, "c": 6.371, "beta": 98.23}, "sites": [["Sc", "4i", 0.3851, 0, 0.6765], ["Ga", "4i", 0.0988, 0, 0.6384], ["Al", "2a", 0, 0, 0], ["Al", "4i", 0.3029, 0, 0.137]], "relaxed_in": "r²SCAN", "before_relaxation": {"source": "a calculated one from the Alexandria database", "space_group": "C2/m", "cell": {"a": 9.897, "b": 4.047, "c": 6.399, "beta": 98.1}, "sites": [["Sc", "4i", 0.387, 0, 0.6801], ["Ga", "4i", 0.1013, 0, 0.6355], ["Al", "2a", 0, 0, 0], ["Al", "4i", 0.3009, 0, 0.1369]]}}, "values": {"formation_energy_eV_per_atom": -0.49, "energy_above_hull_meV_per_atom": 52, "cohesive_energy_eV_per_atom": 3.99, "band_gap_eV": 0.0, "states_at_fermi_level_per_eV_per_atom": 0.45, "unenhanced_sommerfeld_coefficient_mJ_per_K2_per_mol_of_atoms": 1.06, "density_g_per_cm3": 4.13, "volume_Å3_per_atom": 17.81, "magnetic_order": "none", "dimensions_of_bonding": 3, "is_polar": false, "nearest_neighbours_Å": {"Ga–Ga": 2.43, "Ga–Al": 2.57, "Sc–Ga": 2.8}, "neighbours": {"Sc": "5 Ga (1 at 2.80, 2 at 2.86 and 2 at 2.94 Å), 7 Al at 2.98 to 3.42 Å and 1 Sc at 3.41 Å", "Ga": "1 Ga at 2.43 Å, 3 Al (2 at 2.57 and 1 at 2.63 Å) and 5 Sc (1 at 2.80, 2 at 2.86 and 2 at 2.94 Å)", "Al1": "2 Ga at 2.63 Å (180° apart), 4 Sc at 2.98 Å and 6 Al (2 at 2.99 and 4 at 3.01 Å) [cuboctahedron]", "Al2": "2 Ga at 2.57 Å, 5 Al (2 at 2.76, 1 at 2.99 and 2 at 3.01 Å) and 5 Sc at 3.08 to 3.42 Å"}, "lowest_mixture_of_other_formulas": [{"formula": "ScAl3", "space_group": "Pm-3m", "share_of_atoms": 0.571, "formation_energy_eV_per_atom": -0.481, "structure_is_from": "the Materials Project"}, {"formula": "ScGa2", "space_group": "Imma", "share_of_atoms": 0.429, "formation_energy_eV_per_atom": -0.624, "structure_is_from": "the Materials Project"}], "energy_above_that_mixture_meV_per_atom": 52}, "notes_on_the_results": {"notes": ["No lower state came from starting with parallel or opposed spins."]}, "run_times": {"relaxation_and_ground_state": ["The learned potential PET-MAD, first guess at the structure, which DFT may not use (7 atoms): 11 s on 4 vCPUs (Intel Xeon).", "r²SCAN single point, 6 runs (7 atoms): from 7 s (288 k-points, light settings) to 18 s (288 k-points, spin-polarised, light settings) on 4 vCPUs (AMD EPYC), summing to 65 s.", "r²SCAN single point, 5 runs: from 7 s to 9 s (both of those: 14 atoms, 144 k-points, spin-polarised, light settings) on 16 vCPUs (AMD EPYC), summing to 39 s.", "r²SCAN relaxation, 2 runs (7 atoms): 9 s (300 k-points, 5 steps) and 13 s (768 k-points, 4 steps) on 16 vCPUs (AMD EPYC).", "r²SCAN single point with band energies (7 atoms, 360 k-points, bands at 546 k-points): 10 s on 16 vCPUs (AMD EPYC).", "Together these used 24 vCPU-minutes."]}}